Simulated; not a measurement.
{"formula": "ZrTi2Ga4", "space_group": "I4/mmm", "property": "plasma frequency and Fermi velocity", "method": {"name": "r²SCAN", "program": "The DFT code and BoltzTraP2 26.3.1", "known_error": "In our tests on 28 metals, its plasma frequencies missed the measured ones by 13% in the median and were mostly too high, most of all in the magnets Fe and FeSn, at 1.7 and 2.6 times the measured."}, "notes": ["BoltzTraP2 interpolated the bands from 163 irreducible k-points. The sums over the Fermi surface are at 300 K, without spin–orbit coupling. The plasma frequency is Drude's, unscreened. All electrons are taken to have one mean free path λ, which isn't calculated. Correlations that make electrons heavier are left out."], "structure": {"cell": {"a": 6.52, "c": 5.448}, "sites": [["Zr", "2a", 0, 0, 0], ["Ti", "4d", 0, 0.5, 0.25], ["Ga", "8h", 0.3048, 0.3048, 0]], "relaxed_in": "r²SCAN", "starting_structure": "a calculated one from the Materials Project"}, "values": {"plasma_frequency_eV": 3.89, "rms_fermi_velocity_1e5_m_per_s": 3.96, "resistivity_times_mean_free_path_1e-16_ohm_m2": 13.5, "lowest_plasma_frequency_eV": 3.22, "highest_plasma_frequency_eV": 4.96, "resistivity_times_mean_free_path_along_best_axis_1e-16_ohm_m2": 8.88, "resistivity_times_mean_free_path_along_worst_axis_1e-16_ohm_m2": 18.3}, "ground_state": {"method": "r²SCAN", "program": "dft", "energy_above_hull_meV_per_atom": 0, "magnetic_order": "none"}, "notes_on_the_results": {"notes": ["The plasma frequency is 3.22 eV in the ab plane and 4.96 along c, with a root mean square of 3.89.", "The resistivity times λ is 18.3 × 10⁻¹⁶ Ω m² in the ab plane and 8.88 along c, with a harmonic mean of 13.5."]}, "run_times": {"this_property": ["r²SCAN single point with band energies, 2 runs (7 atoms, 360 k-points): 9 s (bands at 163 k-points) and 13 s (bands at 75 k-points) on 4 vCPUs.", "r²SCAN single point with band energies (7 atoms, 360 k-points, bands at 320 k-points): 10 s on 16 vCPUs (AMD EPYC).", "BoltzTraP2, band interpolation and Boltzmann transport, 2 runs (7 atoms, 5 bands): 5 s (75 irreducible k-points) and 5 s (163 irreducible k-points) on 4 vCPUs (Intel Xeon).", "Together these used 4.8 vCPU-minutes."]}}